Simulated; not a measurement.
{"formula": "C12H13N3O3", "space_group": "P-1", "property": "electric field gradients and quadrupole couplings", "method": {"name": "r²SCAN+rVV10", "program": "dft", "known_error": "In our tests on 74 crystals, 83 quadrupole couplings of various elements lay typically 10% from the measured ones, and within 25% four times in five, though small ones can be far off."}, "notes": ["The gradients are for atoms at rest. Vzz is the tensor's principal value of largest size. A coupling is the size of eQVzz/h, for the isotope's tabulated quadrupole moment Q (Stone, IAEA, INDC(NDS)-0833, 2021). A site's number counts its element's sites in the structure's order.", "Our tests had no ²H, and no ¹⁴N in a molecule. Where water or a CH₃, NH₃ or NH₄ group turns, a measured coupling is an average, and can be far smaller."], "caution": "Some of these results are doubtful; see the notes after them.", "structure": {"cell": {"a": 6.61, "b": 8.842, "c": 9.577, "alpha": 95.72, "beta": 101.54, "gamma": 92.63}, "sites": [["C", "2i", 0.1641, 0.2272, 0.0653], ["C", "2i", 0.17, 0.1197, 0.1617], ["C", "2i", 0.2245, 0.3795, 0.1133], ["C", "2i", 0.1904, 0.8893, 0.3769], ["C", "2i", 0.1857, 0.6923, 0.5459], ["C", "2i", 0.235, 0.1627, 0.3097], ["C", "2i", 0.2399, 0.0508, 0.411], ["C", "2i", 0.2905, 0.4233, 0.2598], ["C", "2i", 0.2274, 0.6706, 0.6862], ["C", "2i", 0.2948, 0.3168, 0.3572], ["C", "2i", 0.2793, 0.9608, 0.6152], ["C", "2i", 0.3209, 0.9335, 0.7568], ["H", "2i", 0.1115, 0.1921, 0.9517], ["H", "2i", 0.1146, 0.2961, 0.7602], ["H", "2i", 0.1245, 0.0013, 0.1237], ["H", "2i", 0.1325, 0.6027, 0.4592], ["H", "2i", 0.2228, 0.4634, 0.038], ["H", "2i", 0.2158, 0.5589, 0.7222], ["H", "2i", 0.2788, 0.2552, 0.6731], ["H", "2i", 0.3399, 0.5416, 0.2971], ["H", "2i", 0.3462, 0.3518, 0.4711], ["H", "2i", 0.3037, 0.7707, 0.1391], ["H", "2i", 0.3312, 0.7712, 0.8968], ["H", "2i", 0.3792, 0.0232, 0.843], ["H", "2i", 0.4792, 0.286, 0.8787], ["O", "2i", 0.1365, 0.8028, 0.2606], ["O", "2i", 0.2546, 0.3293, 0.7514], ["O", "2i", 0.3956, 0.7563, 0.0709], ["N", "2i", 0.2142, 0.837, 0.5096], ["N", "2i", 0.2942, 0.0893, 0.5548], ["N", "2i", 0.2954, 0.791, 0.7893]], "relaxed_in": "r²SCAN+rVV10", "starting_structure": "a measured one from the Crystallography Open Database"}, "values": {"sites": {"C1": {"Vzz_1e21_V_per_m2": 3.17, "asymmetry": 0.04}, "C2": {"Vzz_1e21_V_per_m2": 2.97, "asymmetry": 0.19}, "C3": {"Vzz_1e21_V_per_m2": 3.21, "asymmetry": 0.06}, "C4": {"Vzz_1e21_V_per_m2": -1.97, "asymmetry": 0.05}, "C5": {"Vzz_1e21_V_per_m2": -2.6, "asymmetry": 0.32}, "C6": {"Vzz_1e21_V_per_m2": 2.5, "asymmetry": 0.48}, "C7": {"Vzz_1e21_V_per_m2": -1.48, "asymmetry": 0.57}, "C8": {"Vzz_1e21_V_per_m2": 3.01, "asymmetry": 0.13}, "C9": {"Vzz_1e21_V_per_m2": -3.0, "asymmetry": 0.15}, "C10": {"Vzz_1e21_V_per_m2": 2.73, "asymmetry": 0.19}, "C11": {"Vzz_1e21_V_per_m2": -1.88, "asymmetry": 0.99}, "C12": {"Vzz_1e21_V_per_m2": -2.72, "asymmetry": 0.84}, "H1": {"Vzz_1e21_V_per_m2": 2.84, "asymmetry": 0.07, "isotope": "2H", "quadrupole_coupling_size_MHz": 0.196, "highest_NQR_line_MHz": 0.151}, "H2": {"Vzz_1e21_V_per_m2": 3.5, "asymmetry": 0.11, "isotope": "2H", "quadrupole_coupling_size_MHz": 0.242, "highest_NQR_line_MHz": 0.188}, "H3": {"Vzz_1e21_V_per_m2": 2.86, "asymmetry": 0.05, "isotope": "2H", "quadrupole_coupling_size_MHz": 0.198, "highest_NQR_line_MHz": 0.151}, "H4": {"Vzz_1e21_V_per_m2": 2.87, "asymmetry": 0.09, "isotope": "2H", "quadrupole_coupling_size_MHz": 0.199, "highest_NQR_line_MHz": 0.154}, "H5": {"Vzz_1e21_V_per_m2": 2.85, "asymmetry": 0.05, "isotope": "2H", "quadrupole_coupling_size_MHz": 0.197, "highest_NQR_line_MHz": 0.15}, "H6": {"Vzz_1e21_V_per_m2": 2.61, "asymmetry": 0.12, "isotope": "2H", "quadrupole_coupling_size_MHz": 0.18, "highest_NQR_line_MHz": 0.141}, "H7": {"Vzz_1e21_V_per_m2": 3.09, "asymmetry": 0.12, "isotope": "2H", "quadrupole_coupling_size_MHz": 0.213, "highest_NQR_line_MHz": 0.167}, "H8": {"Vzz_1e21_V_per_m2": 2.87, "asymmetry": 0.06, "isotope": "2H", "quadrupole_coupling_size_MHz": 0.198, "highest_NQR_line_MHz": 0.152}, "H9": {"Vzz_1e21_V_per_m2": 2.87, "asymmetry": 0.06, "isotope": "2H", "quadrupole_coupling_size_MHz": 0.199, "highest_NQR_line_MHz": 0.152}, "H10": {"Vzz_1e21_V_per_m2": 3.42, "asymmetry": 0.13, "isotope": "2H", "quadrupole_coupling_size_MHz": 0.236, "highest_NQR_line_MHz": 0.185}, "H11": {"Vzz_1e21_V_per_m2": 2.23, "asymmetry": 0.2, "isotope": "2H", "quadrupole_coupling_size_MHz": 0.154, "highest_NQR_line_MHz": 0.123}, "H12": {"Vzz_1e21_V_per_m2": 2.71, "asymmetry": 0.09, "isotope": "2H", "quadrupole_coupling_size_MHz": 0.187, "highest_NQR_line_MHz": 0.144}, "H13": {"Vzz_1e21_V_per_m2": 3.37, "asymmetry": 0.14, "isotope": "2H", "quadrupole_coupling_size_MHz": 0.233, "highest_NQR_line_MHz": 0.183}, "O1": {"Vzz_1e21_V_per_m2": 12.6, "asymmetry": 0.95, "isotope": "17O", "quadrupole_coupling_size_MHz": 7.83, "highest_NQR_line_MHz": 2.09}, "O2": {"Vzz_1e21_V_per_m2": -12.5, "asymmetry": 0.85, "isotope": "17O", "quadrupole_coupling_size_MHz": 7.72, "highest_NQR_line_MHz": 2.09}, "O3": {"Vzz_1e21_V_per_m2": -13.7, "asymmetry": 0.76, "isotope": "17O", "quadrupole_coupling_size_MHz": 8.49, "highest_NQR_line_MHz": 2.34}, "N1": {"Vzz_1e21_V_per_m2": -4.47, "asymmetry": 0.27, "Vzz_axis": "at 89° to its shortest bond (to C)", "isotope": "14N", "quadrupole_coupling_size_MHz": 2.21, "highest_NQR_line_MHz": 1.8}, "N2": {"Vzz_1e21_V_per_m2": -6.59, "asymmetry": 0.32, "Vzz_axis": "at 55° to its shortest bond (to C)", "isotope": "14N", "quadrupole_coupling_size_MHz": 3.26, "highest_NQR_line_MHz": 2.71}, "N3": {"Vzz_1e21_V_per_m2": 3.57, "asymmetry": 0.68, "Vzz_axis": "at 90° to the line to its nearest atom, an H", "isotope": "14N", "quadrupole_coupling_size_MHz": 1.77, "highest_NQR_line_MHz": 1.62}}}, "ground_state": {"method": "r²SCAN+rVV10", "program": "dft", "energy_above_hull_meV_per_atom": 179, "magnetic_order": "none"}, "notes_on_the_results": {"notes": ["By Löwdin's projections, N1's p orbital along the axis of Vzz holds 1.46 electrons, and the two across it 1.21 each on average; N2's p orbital along the axis of Vzz holds 1.53 electrons, and the two across it 1.20 each on average; N3's p orbital along the axis of Vzz holds 1.17 electrons, and the two across it 1.39 each on average. These counts move charge from anions to cations, so they compare only between sites with like neighbours, and to about 0.03 electron. In our tests such counts followed large changes of a gradient, but not always those of about 10%.", "Where the asymmetry is near 1, Vzz's sign and axis say little.", "The remaining notes are on the crystal's structure and ground state.", "Its volume ends 7% smaller than in the measured structure from which it began. The calculation leaves out thermal and zero-point expansion.", "In our tests on crystals of molecules, so narrow a gap in r²SCAN+rVV10 was typically 25 to 40% narrower than HSE06's, which may itself be too narrow."]}, "run_times": {"this_property": ["r²SCAN+rVV10 single point with electric field gradients (62 atoms, 72 k-points): 21 s on 16 vCPUs (AMD EPYC).", "r²SCAN+rVV10 single point (62 atoms, 72 k-points): 38 s on 16 vCPUs (AMD EPYC).", "Together these used 16 vCPU-minutes."]}}